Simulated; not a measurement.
{"formula": "KMnPuTe3", "space_group": "P2_1/m", "property": "magnetic ground state among collinear orders", "method": {"name": "r²SCAN+rVV10", "program": "dft", "known_error": "On compounds of Ce, Yb and the actinides in our tests, it told rightly whether a magnet has a net moment or is an antiferromagnet in 29 of 41, and gave moments to 30 of 43 that have no magnetic order."}, "notes": ["The moments are spins alone, and a site's is that within a sphere whose radius is about 0.4 of its atom's shortest bond.", "A label such as Te1 counts that element's sites, in the structure's order.", "The values with spin–orbit coupling rest on a further run, with no atom moved and the spins started along c. All the others leave it out. A small change in an actinide's spin doesn't show that the coupling matters little.", "A partly filled 5f shell has several states in r²SCAN, and a calculation can end in one that is up to 0.1 eV per atom above the lowest, with another gap and another ranking of the magnetic orders.", "The moments on plutonium are the spins alone, without the orbital moment, which opposes the spin and is usually as large or larger. The real moments on plutonium, and their order, may be quite different, or they may vanish. With five 5f electrons plutonium's real moment is about 1 μB at most, and with six it is zero, so a larger spin here doesn't mean a larger real moment.", "The fillings of the 5f orbitals in these states weren't compared, so some of the difference between them may not be a coupling of the spins.", "With moments on an open 5f shell, the gap in r²SCAN+rVV10 was typically one to two thirds of HSE06's in our tests, both without spin–orbit coupling, which may narrow them."], "caution": "Some of these results are doubtful; see the notes after them.", "values": {"magnetic_order": "ferrimagnetic", "kind_of_order_is_decided_in_this_method": null, "net_moment_μB_per_formula_unit": 5.0, "magnetisation_T": 0.28, "site_moments_μB": {"Mn": [4.23, -4.23], "Pu": [4.99, 4.92], "Te1": [-0.03, -0.06], "Te2": -0.09}, "with_spin_orbit": {"sizes_of_spin_moments_μB": {"Mn": 4.23, "Pu": 4.77}, "net_spin_moment_μB_per_formula_unit": 4.86}, "without_it_on_the_same_k_points": {"sizes_of_spin_moments_μB": {"Mn": 4.24, "Pu": 4.95}, "net_spin_moment_μB_per_formula_unit": 5.0}, "list_of_orders": [{"order": "spins opposed in all of the Mn–Mn pairs at 3.25 Å, all of the Mn–Pu pairs at 3.75 Å and none at 7.56 Å", "energy_meV_per_magnetic_atom": -72}, {"order": "spins opposed in all of the Mn–Mn pairs at 3.25 Å, all of the Mn–Pu pairs at 3.75 Å and all at 7.56 Å", "energy_meV_per_magnetic_atom": -71}, {"order": "the ground state's order (spins opposed in all of the Mn–Mn pairs at 3.25 Å and half of the Mn–Pu pairs at 3.75 Å)", "energy_meV_per_magnetic_atom": -71}, {"order": "Mn opposed to Pu (spins opposed in none of the Mn–Mn pairs at 3.25 Å and all of the Mn–Pu pairs at 3.75 Å)", "energy_meV_per_magnetic_atom": -2.1}, {"order": "parallel spins", "energy_meV_per_magnetic_atom": 0}]}, "structure": {"cell": {"a": 9.53, "b": 4.498, "c": 10.235, "beta": 105.26}, "sites": [["K", "2e", 0.2004, 0.25, 0.2341], ["Mn", "2e", 0.0792, 0.25, 0.5988], ["Pu", "2e", 0.6724, 0.25, 0.1431], ["Te", "2e", 0.1003, 0.25, 0.8651], ["Te", "2e", 0.5445, 0.25, 0.83], ["Te", "2e", 0.7894, 0.25, 0.4727]], "relaxed_in": "r²SCAN+rVV10", "starting_structure": "a calculated one from the Alexandria database"}, "ground_state": {"method": "r²SCAN+rVV10", "program": "dft", "energy_above_hull_meV_per_atom": 10}, "notes_on_the_results": {"notes": ["A run with spin–orbit coupling can settle in several states, so it was started both afresh and from the saved density of a run without the coupling. The start from the density gives the values with the coupling, since it ended 16 meV per Pu atom below the fresh start, which had a gap of 0.30 eV. These starts can't rule out a still lower state. Each run that read the density was on the DFT code, and its time includes a repeat of the run that saved it.", "By their coarse meshes of k-points, the list's energies can be several meV off.", "Spins are opposed in all of the Mn–Mn pairs at 3.13 Å and in half of the Mn–Pu pairs at 3.79 Å.", "This is the lowest state found from 26 collinear starts. The list's distances and energies, per Mn or Pu atom, are from rougher runs with fewer k-points, on the structure relaxed from parallel spins. With the two compared states relaxed and with the full k-points, this state lies 82 meV per Mn or Pu atom below parallel spins. The order that is lowest in the list ends 1.3 meV per Mn or Pu atom above this one. The list leaves out further states, from −57 up.", "In its magnetic order, a distortion shifts atoms by up to 0.02 Å, which is averaged out in the structure that is given. Before that averaging, half of Pu has 6 Te (3 at 3.11, 2 at 3.14 and 1 at 3.25 Å) and half has 6 Te (3 at 3.12, 2 at 3.14 and 1 at 3.28 Å)."]}}